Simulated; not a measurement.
{"formula": "HfCo5P2", "space_group": "Immm", "property": "Bader charges", "method": {"name": "r²SCAN, with Bader's analysis of the density", "program": "our DFT code", "known_error": "In our tests on over 100 crystals, our DFT code's and VASP's mean charges of an element differed by 0.01 e in the median, and by about 0.3 e at most, in perchlorates, where our DFT code's match a calculation with all the electrons."}, "notes": ["A Bader charge is not an oxidation state: in a salt it's usually smaller, and in an alloy it also counts how the atoms share the space.", "Our own script averages the atoms' charges, and gives any maximum of the density on a bond between two like atoms of a non-metal or metalloid to those atoms.", "Electrons between the atoms, as in an electride, count as an atom's unless the density has a maximum there.", "The values leave out spin–orbit coupling.", "The remaining notes are on the crystal's structure and ground state.", "r²SCAN puts the magnetic metals Cr, Fe and Co too low in energy beside many of their compounds, so one that has been made can seem unstable, most of all where that element is among its competing phases."], "caution": "The crystal's structure or ground state is in some doubt; see the notes after the results.", "structure": {"cell": {"a": 3.461, "b": 6.281, "c": 8.559}, "sites": [["Hf", "2a", 0, 0, 0], ["Co", "2d", 0.5, 0, 0.5], ["Co", "8l", 0, 0.1948, 0.3541], ["P", "4j", 0.5, 0, 0.2504]], "relaxed_in": "r²SCAN", "starting_structure": "a calculated one from the Alexandria database"}, "values": {"mean_charges_e": {"Hf": 1.83, "Co": -0.09, "P": -0.68}, "mean_basin_volumes_Å3": {"Hf": 12.9, "Co": 10.8, "P": 13.0}}, "ground_state": {"method": "r²SCAN", "program": "our DFT code", "energy_above_hull_meV_per_atom": 128, "magnetic_order": "antiferromagnetic"}, "notes_on_the_results": {"notes": ["The remaining notes are on the crystal's structure and ground state.", "DFT often gives a metal weak moments that the real one lacks, so this one's may not be real."]}, "run_times": {"this_property": ["Our DFT code, r²SCAN single point with Bader charges (16 atoms, 540 k-points, spin-polarised): 93 s on 16 vCPUs (AMD EPYC)."]}}